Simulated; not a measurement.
{"formula": "CdZn4Te5", "space_group": "P3m1", "property": "Seebeck coefficient against doping and temperature", "of": {"carriers": "holes"}, "method": {"name": "Boltzmann equation at a constant relaxation time, on HSE06's bands with spin–orbit coupling, as our own script fitted them to its levels and r²SCAN's", "program": "The DFT code and BoltzTraP2 26.3.1", "known_error": "In our only tests with gaps over 1 eV in r²SCAN, on three oxides and TiCoSb, whose gaps reach 2.2 eV, it fell short of all 14 measured coefficients, typically by a third."}, "notes": ["BoltzTraP2 interpolated the bands from 42 k-points that symmetry leaves distinct, and misses further points near the edges by about 1 meV.", "Each mass is that of one parabolic band with as many holes and the same conductivity or Seebeck coefficient.", "While one sign of carrier conducts, the coefficient depends on how the relaxation time changes with energy, and not on its length. The second set of values has scattering in proportion to the density of states, which in doped crystals missed measurements by more, nearly always falling short, and sometimes had the wrong sign.", "Doping only moves the Fermi level in the static crystal's bands, which is crude at 10²¹ per cm³. Phonon drag and polarons are left out, and whether the crystal can be so doped or so heated isn't calculated.", "The remaining notes are on the crystal's structure and ground state.", "The gap in r²SCAN+rVV10 is typically 20 to 30% too narrow, by our tests.", "With spin–orbit coupling a gap in r²SCAN+rVV10 is usually too narrow, so it needn't be nearer the real one than the gap without."], "caution": "Some of these results are doubtful; see the notes after them.", "structure": {"cell": {"a": 4.34, "c": 35.983}, "sites": [["Cd", "1a", 0, 0, 0], ["Cd", "1a", 0, 0, 0.2073], ["Zn", "1a", 0, 0, 0.4069], ["Zn", "1a", 0, 0, 0.602], ["Zn", "1a", 0, 0, 0.7971], ["Zn", "1b", "1/3", "2/3", 0.1017], ["Zn", "1b", "1/3", "2/3", 0.3093], ["Zn", "1b", "1/3", "2/3", 0.5044], ["Zn", "1b", "1/3", "2/3", 0.6995], ["Zn", "1b", "1/3", "2/3", 0.8944], ["Te", "1a", 0, 0, 0.0779], ["Te", "1a", 0, 0, 0.2852], ["Te", "1a", 0, 0, 0.4802], ["Te", "1a", 0, 0, 0.6754], ["Te", "1a", 0, 0, 0.8705], ["Te", "1b", "1/3", "2/3", 0.1748], ["Te", "1b", "1/3", "2/3", 0.3827], ["Te", "1b", "1/3", "2/3", 0.5778], ["Te", "1b", "1/3", "2/3", 0.7729], ["Te", "1b", "1/3", "2/3", 0.9675]], "relaxed_in": "r²SCAN+rVV10", "starting_structure": "a calculated one from the Alexandria database"}, "values": {"net_doping_per_cm3": [1e+18, 1e+19, 1e+20, 1e+21], "seebeck_coefficient_microvolt_per_K": {"300 K": [339, 146, 51, null], "600 K": [425, 234, 104, null], "900 K": [500, 307, 156, null]}, "seebeck_coefficient_with_scattering_by_density_of_states_microvolt_per_K": {"300 K": [317, 121, 4, null], "600 K": [376, 179, 24, null], "900 K": [424, 228, 59, null]}, "seebeck_coefficient_by_axis_microvolt_per_K": {"a": {"300 K": [339, 146, 49, null], "600 K": [425, 233, 101, null], "900 K": [498, 305, 154, null]}, "c": {"300 K": [383, 178, 318, null], "600 K": [657, 470, 280, null], "900 K": [702, 501, 274, null]}}, "conductivity_over_relaxation_time_1e18_per_ohm_m_s": {"300 K": [0.067, 0.62, 3.8, null], "600 K": [0.053, 0.51, 3.6, null], "900 K": [0.044, 0.42, 3.4, null]}, "conductivity_over_relaxation_time_by_axis_1e18_per_ohm_m_s": {"a": {"300 K": [0.1, 0.94, 5.7, null], "600 K": [0.08, 0.76, 5.3, null], "900 K": [0.065, 0.63, 5.0, null]}, "c": {"300 K": [0.00025, 0.0028, 0.045, null], "600 K": [0.00051, 0.0057, 0.15, null], "900 K": [0.0012, 0.013, 0.21, null]}}, "undoped_seebeck_coefficient_microvolt_per_K": {"900 K": -539}, "undoped_seebeck_coefficient_with_scattering_by_density_of_states_microvolt_per_K": {"900 K": -794}, "undoped_seebeck_coefficient_by_axis_microvolt_per_K": {"a": {"900 K": -448}, "c": {"900 K": -932}}, "undoped_conductivity_over_relaxation_time_1e18_per_ohm_m_s": {"900 K": 0.00013}, "undoped_conductivity_over_relaxation_time_by_axis_1e18_per_ohm_m_s": {"a": {"900 K": 0.00016}, "c": {"900 K": 7.5e-05}}, "undoped_carriers_of_each_sign_per_cm3": {"900 K": 690000000000000.0}, "fermi_level_below_the_valence_band_top_eV": {"300 K": [-0.05, 0.02, 0.2, null], "600 K": [-0.15, -0.02, 0.17, null], "900 K": [-0.28, -0.09, 0.14, null]}, "conductivity_mass_in_electron_masses": {"300 K": [0.42, 0.45, 0.74, null], "600 K": [0.53, 0.56, 0.78, null], "900 K": [0.65, 0.67, 0.83, null]}, "seebeck_mass_in_electron_masses": {"300 K": [0.3, 0.27, 0.37, null], "600 K": [0.29, 0.3, 0.41, null], "900 K": [0.35, 0.36, 0.46, null]}, "highest_power_factor_over_relaxation_time_1e10_W_per_m_K2_s": {"300 K": 1.9, "600 K": 6.3, "900 K": 13}, "doping_at_that_power_factor_per_cm3": {"300 K": 4e+20, "600 K": 5e+20, "900 K": 8e+20}, "seebeck_coefficient_at_that_power_factor_microvolt_per_K": {"300 K": 39, "600 K": 66, "900 K": 81}, "with_a_coefficient_of_at_least_100_microvolt_per_K": {"highest_power_factor_over_relaxation_time_1e10_W_per_m_K2_s": {"300 K": 1.4, "600 K": 4.0, "900 K": 13}, "doping_at_that_power_factor_per_cm3": {"300 K": 7e+18, "600 K": 1e+20, "900 K": 4e+20}, "seebeck_coefficient_at_that_power_factor_microvolt_per_K": {"300 K": 174, "600 K": 101, "900 K": 101}}, "gap_of_these_bands_eV": 1.56}, "ground_state": {"method": "r²SCAN+rVV10", "program": "dft", "energy_above_hull_meV_per_atom": 18, "magnetic_order": "none"}, "notes_on_the_results": {"notes": ["The bands are r²SCAN's, corrected by a fit to HSE06's own levels at 34 k-points. Near the edges the fit misses a point that is left out of it by about 2 meV, on average.", "The bands have a gap of 1.56 eV, against a gap of 1.18 eV in r²SCAN with spin–orbit coupling.", "Within 0.3 eV of their top, the valence bands have maxima at Γ (one valley), at A (one valley, 0.15 eV lower) and at Γ (one valley, 0.27 eV lower). Valleys with a barrier of under 15 meV between them count as one.", "In so long a cell, one of the valleys that are listed at Γ and A may be only another's fold along c.", "The undoped values hang on the gap, and the coefficient above all on the assumption that electrons and holes have the same relaxation time. At 900 K they hold only for a perfect crystal, since a real one's defects can outnumber so few carriers. At 900 K the coefficient can be tens of μV/K off, since the sums count no state over 18 kT from the Fermi level. At 300 and 600 K the gap is too wide for the sums to give them.", "A null Seebeck coefficient at one doping is where the Fermi level would lie over 0.5 eV beyond the gap, which wasn't calculated.", "The values without an axis are for grains of all orientations side by side. It can conduct under 5% as well along c as it does at best, so the coefficient there is of little use.", "The highest power factor is sought among the dopings of 10¹⁷ to 10²¹ per cm³ that give the coefficient the carriers' own sign, and leave the Fermi level within 0.5 eV of the gap. At 900 K it is still rising at one of those limits. At 300, 600 and 900 K its coefficient is under 100 μV/K in size, so the carriers' own conduction of heat would leave a poor thermoelectric.", "The remaining notes are on the crystal's structure and ground state.", "The ground state's band edges weren't searched for again with spin–orbit coupling, so its gap with that may be too wide."]}, "run_times": {"this_property": ["r²SCAN single point, 2 runs (20 atoms): 44 s (144 k-points) and 70 s (27 k-points) on 4 vCPUs (Intel Xeon).", "r²SCAN single point with band energies, 2 runs (20 atoms, 27 k-points): 14 s (bands at 6 k-points) and 49 s (bands at 26 k-points) on 4 vCPUs.", "r²SCAN+SOC single point with band energies, 4 runs (20 atoms, 27 k-points): from 25 s (bands at 4 k-points) to 84 s (bands at 42 k-points) on 16 vCPUs (AMD EPYC), summing to 3.7 min.", "Gaussian-process model of a hybrid's correction to the bands, 3 runs: 1 to 2 s each on 4 vCPUs (AMD EPYC), summing to 5 s.", "HSE06+SOC single point with band energies, 5 runs (20 atoms, 16 k-points, bands at 6 k-points, light settings): 10 to 20 min each on 16 vCPUs (AMD EPYC), summing to 84 min.", "BoltzTraP2, band interpolation and Boltzmann transport (20 atoms, 44 bands, 42 irreducible k-points): 6 s on 4 vCPUs (AMD EPYC).", "BoltzTraP2, band interpolation and search for valleys (20 atoms, 44 bands, 42 irreducible k-points): 3 s on 4 vCPUs (AMD EPYC).", "Together these used 23 vCPU-hours."]}}